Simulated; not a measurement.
{"formula": "Mg14MnCrO16", "space_group": "Pmmm", "property": "electronic permittivity and Born charges", "method": {"name": "HSE06 perturbation theory, with the ions held, on the structure from r²SCAN+U (U = 1.7 eV on Mn and 1 eV on Cr), in its magnetic order", "program": "dft", "known_error": "In our tests of HSE06 on 15 magnetic insulators, beside four in which it gave no value or didn't finish, the electronic permittivity was typically 6% from the measured one, and no crystal's mean error was much over 10%, except in two compounds of Eu, whose values were 20 and 51% too high."}, "notes": ["The indices and the reflectance, at normal incidence, hold well below the gap and above the vibrations, and the polarisability is by Clausius and Mossotti's relation. A single permittivity is a mean over directions, and the single index and the reflectance follow from the mean electronic permittivity. The principal indices are listed lowest first, and the birefringence is their spread.", "Tensors have x along a and y in the plane of a and b, and a Born tensor is that of the atom at its site's listed position, with a row for each direction of the field. An element's sites are numbered in the structure's order.", "The structure's stability wasn't tested in HSE06.", "The remaining notes are on the crystal's structure and ground state.", "In our tests on oxides, the gap in r²SCAN with a U missed measured ones by 0.5 eV on average, and was about as often too wide as too narrow.", "r²SCAN+U can choose the wrong magnetic order, or give one to a crystal that really has none."], "caution": "Some of these results are doubtful; see the notes after them.", "structure": {"cell": {"a": 4.22, "b": 8.42, "c": 8.57}, "sites": [["Mg", "1a", 0, 0, 0], ["Mg", "1e", 0, 0.5, 0], ["Mg", "2o", 0.5, 0.2501, 0], ["Mg", "2p", 0.5, 0.2518, 0.5], ["Mg", "2s", 0.5, 0, 0.2474], ["Mg", "2t", 0.5, 0.5, 0.2461], ["Mg", "4u", 0, 0.252, 0.2464], ["Mn", "1c", 0, 0, 0.5], ["Cr", "1g", 0, 0.5, 0.5], ["O", "1b", 0.5, 0, 0], ["O", "1d", 0.5, 0, 0.5], ["O", "1f", 0.5, 0.5, 0], ["O", "1h", 0.5, 0.5, 0.5], ["O", "2m", 0, 0.2478, 0], ["O", "2n", 0, 0.257, 0.5], ["O", "2q", 0, 0, 0.2438], ["O", "2r", 0, 0.5, 0.2346], ["O", "4v", 0.5, 0.2498, 0.2512]], "relaxed_in": "r²SCAN+U (U = 1.7 eV on Mn and 1 eV on Cr)", "starting_structure": "a calculated one from the Materials Project"}, "values": {"electronic_permittivity": 3.21, "refractive_index": 1.79, "principal_refractive_indices": [1.785, 1.794, 1.795], "birefringence": 0.011, "reflectance_below_the_gap": 0.08, "electronic_polarisability_Å3_per_formula_unit": 30.8, "electronic_permittivity_tensor": [[3.22, 0, 0], [0, 3.22, 0], [0, 0, 3.19]], "born_charges_e": [{"site": "Mg1", "mean": 2.03, "tensor": [[1.98, 0, 0], [0, 1.98, 0], [0, 0, 2.13]]}, {"site": "Mg2", "mean": 2.0, "tensor": [[1.97, 0, 0], [0, 1.97, 0], [0, 0, 2.06]]}, {"site": "Mg3", "mean": 2.04, "tensor": [[2.02, 0, 0], [0, 2.01, 0], [0, 0, 2.09]]}, {"site": "Mg4", "mean": 2.01, "tensor": [[2.04, 0, 0], [0, 2.06, 0], [0, 0, 1.92]]}, {"site": "Mg5", "mean": 2.02, "tensor": [[2.02, 0, 0], [0, 2.0, 0], [0, 0, 2.03]]}, {"site": "Mg6", "mean": 2.02, "tensor": [[2.04, 0, 0], [0, 1.97, 0], [0, 0, 2.06]]}, {"site": "Mg7", "mean": 2.02, "tensor": [[1.99, 0, 0], [0, 2.04, 0.03], [0, 0.02, 2.04]]}, {"site": "Mn", "mean": 2.31, "tensor": [[2.35, 0, 0], [0, 2.39, 0], [0, 0, 2.17]]}, {"site": "Cr", "mean": 2.02, "tensor": [[2.05, 0, 0], [0, 2.19, 0], [0, 0, 1.81]]}, {"site": "O1", "mean": -2.04, "tensor": [[-2.0, 0, 0], [0, -2.0, 0], [0, 0, -2.11]]}, {"site": "O2", "mean": -2.11, "tensor": [[-2.54, 0, 0], [0, -1.95, 0], [0, 0, -1.84]]}, {"site": "O3", "mean": -2.04, "tensor": [[-2.01, 0, 0], [0, -1.98, 0], [0, 0, -2.13]]}, {"site": "O4", "mean": -2.0, "tensor": [[-2.6, 0, 0], [0, -1.68, 0], [0, 0, -1.72]]}, {"site": "O5", "mean": -2.04, "tensor": [[-1.99, 0, 0], [0, -2.0, 0], [0, 0, -2.12]]}, {"site": "O6", "mean": -2.06, "tensor": [[-1.79, 0, 0], [0, -2.67, 0], [0, 0, -1.71]]}, {"site": "O7", "mean": -2.07, "tensor": [[-1.96, 0, 0], [0, -1.98, 0], [0, 0, -2.26]]}, {"site": "O8", "mean": -2.05, "tensor": [[-1.96, 0, 0], [0, -1.91, 0], [0, 0, -2.27]]}, {"site": "O9", "mean": -2.0, "tensor": [[-2.0, 0, 0], [0, -2.0, -0.01], [0, -0.01, -2.01]]}]}, "ground_state": {"method": "r²SCAN+U", "program": "dft", "energy_above_hull_meV_per_atom": 47, "magnetic_order": "antiferromagnetic"}, "notes_on_the_results": {"notes": ["Where the gap without exact exchange is narrow or closed, as it is here, HSE06's electronic permittivity can be far off.", "The remaining notes are on the crystal's structure and ground state.", "The lowest calculated mixture of competing phases rests on the fitted energy of Mn, with which that metal's compounds are usually off by 0.1 eV for each of its atoms, and seldom by over 0.3. Alloys and other metal-rich compounds of Mn are left out in r²SCAN+U, and one of them might lower the mixture.", "In rougher runs, whose k-points may differ, another magnetic order lies only 0.2 meV per Mn or Cr atom below the one that is given, and has a gap in r²SCAN+U that is about 0.5 eV narrower."]}, "run_times": {"this_property": ["HSE06 single point, with its SCF unconverged (64 atoms, 15 k-points, spin-polarised): 4.0 min on 16 vCPUs (AMD EPYC).", "HSE06 single point (64 atoms, 15 k-points, spin-polarised): 20 min on 16 vCPUs (AMD EPYC).", "HSE06 DFPT permittivity and Born charges with their ground state (64 atoms, 15 k-points, further k-points of its own for the field's response, spin-polarised): 29 min on 32 vCPUs (Intel Xeon).", "Together these used 22 vCPU-hours."]}}